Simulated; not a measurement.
{"formula": "Zn17Al2", "space_group": "R-3m", "property": "plasma frequency and Fermi velocity", "method": {"name": "r²SCAN", "program": "The DFT code and BoltzTraP2 26.3.1", "known_error": "In our tests on 28 metals, its plasma frequencies missed the measured ones by 13% in the median and were mostly too high, most of all in the magnets Fe and FeSn, at 1.7 and 2.6 times the measured."}, "notes": ["BoltzTraP2 interpolated the bands from 4446 irreducible k-points. The sums over the Fermi surface are at 300 K, without spin–orbit coupling. The plasma frequency is Drude's, unscreened. All electrons are taken to have one mean free path λ, which isn't calculated. Correlations that make electrons heavier are left out."], "structure": {"cell": {"a": 8.632, "c": 13.685}, "sites": [["Zn", "6c", 0, 0, 0.0878], ["Zn", "9d", 0.5, 0, 0.5], ["Zn", "18f", 0.3405, 0, 0], ["Zn", "18h", 0.1642, 0.8358, 0.5033], ["Al", "6c", 0, 0, 0.2803]], "relaxed_in": "r²SCAN", "starting_structure": "a calculated one from the Alexandria database"}, "values": {"plasma_frequency_eV": 6.37, "rms_fermi_velocity_1e5_m_per_s": 8.7, "resistivity_times_mean_free_path_1e-16_ohm_m2": 11.5, "lowest_plasma_frequency_eV": 5.46, "highest_plasma_frequency_eV": 6.77, "resistivity_times_mean_free_path_along_best_axis_1e-16_ohm_m2": 10.3, "resistivity_times_mean_free_path_along_worst_axis_1e-16_ohm_m2": 15.1}, "ground_state": {"method": "r²SCAN", "program": "dft", "energy_above_hull_meV_per_atom": 113, "magnetic_order": "none"}, "notes_on_the_results": {"notes": ["The plasma frequency is 6.77 eV in the ab plane and 5.46 along c, with a root mean square of 6.37. On their own k-mesh, these sums have 0.32 states per eV and atom at the Fermi level.", "The resistivity times λ is 10.3 × 10⁻¹⁶ Ω m² in the ab plane and 15.1 along c, with a harmonic mean of 11.5."]}, "run_times": {"this_property": ["r²SCAN single point with band energies, 13 runs (19 atoms, 175 k-points): from 15 s (bands at 44 k-points) to 3.2 min (bands at 1,482 k-points) on 16 vCPUs (Intel Xeon), summing to 18 min.", "BoltzTraP2, band interpolation and Boltzmann transport, 5 runs (19 atoms): from 6 s (6 bands, 44 irreducible k-points) to 25 s (7 bands, 1,572 irreducible k-points) on 4 vCPUs (Intel Xeon), summing to 69 s.", "BoltzTraP2, band interpolation and Boltzmann transport (19 atoms, 7 bands, 4,446 irreducible k-points): 87 s on 32 vCPUs (AMD EPYC).", "Together these used 5.6 vCPU-hours."]}}